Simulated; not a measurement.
{"formula": "Pd2PtZn4", "space_group": "Cmmm", "property": "relaxed structure and formation energy", "method": {"name": "r²SCAN", "program": "our DFT code", "known_error": "On alloys and other crystals with few anions or none in our tests, it missed measured formation enthalpies by 0.05 eV per atom and volumes by 1.5% on average. Its competing phases and elements may have used any of our builds. Put on one zero, their energies agreed within 0.13 meV per atom in nine of ten, but about one magnetic run in fifty ended in another state."}, "notes": ["A learned potential took the relaxation's first steps, and DFT finished it. No distortion of lower symmetry was looked for, except any that an order of spins or orbitals brings, so the crystal may be unstable against one.", "The values with spin–orbit coupling rest on a further run, with no atom moved. All the others leave it out. In our tests on six compounds, our DFT code and VASP differed by 0.01 eV per atom on average in the coupling's effect on the formation energy.", "The hull is built from a list of measured and predicted phases of these elements, in the same method. Most of those were relaxed by a learned potential and then loosely by DFT, which in a few left the potential's cell as it was.", "In our tests the cohesive energies of 22 transition metals missed by 0.4 eV per atom on average, and a compound carries its elements' errors in proportion.", "The states at the Fermi level are averaged over about 0.1 eV.", "A label such as Zn1 counts that element's sites, in the structure's order.", "The formation energy is relative to fcc Pd (ferromagnetic in r²SCAN, unlike the real metal; the moments lower that metal by about 10 meV per Pd atom), fcc Pt and hcp Zn.", "Our list of phases has no other structure of this formula, so none was compared."], "structure": {"cell": {"a": 5.877, "b": 8.532, "c": 4.267}, "sites": [["Pd", "4i", 0, 0.2622, 0], ["Pt", "2c", 0.5, 0, 0.5], ["Zn", "4f", 0.25, 0.25, 0.5], ["Zn", "4g", 0.2243, 0, 0]], "relaxed_in": "r²SCAN", "before_relaxation": {"source": "a calculated one from the Alexandria database", "space_group": "Cmmm", "cell": {"a": 5.93, "b": 8.703, "c": 4.305}, "sites": [["Pd", "4i", 0, 0.2635, 0], ["Pt", "2c", 0.5, 0, 0.5], ["Zn", "4f", 0.25, 0.25, 0.5], ["Zn", "4g", 0.2221, 0, 0]]}}, "values": {"formation_energy_eV_per_atom": -0.505, "energy_above_hull_meV_per_atom": 55, "cohesive_energy_eV_per_atom": 3.33, "band_gap_eV": 0.0, "states_at_fermi_level_per_eV_per_atom": 0.28, "unenhanced_sommerfeld_coefficient_mJ_per_K2_per_mol_of_atoms": 0.66, "density_g_per_cm3": 10.39, "volume_Å3_per_atom": 15.28, "magnetic_order": "none", "formation_energy_with_spin_orbit_eV_per_atom": -0.492, "band_gap_with_spin_orbit_eV": 0.0, "states_at_fermi_level_with_spin_orbit_per_eV_per_atom": 0.29, "dimensions_of_bonding": 3, "is_polar": false, "nearest_neighbours_Å": {"Pd–Zn": 2.59, "Pt–Zn": 2.59}, "neighbours": {"Pd": "8 Zn (4 at 2.59 and 4 at 2.60 Å), 2 Pt at 2.94 Å and 2 Pd at 2.95 Å [distorted anticuboctahedron]", "Pt": "8 Zn (4 at 2.59 and 4 at 2.68 Å) and 4 Pd at 2.94 Å [distorted cuboctahedron]", "Zn1": "2 Pt at 2.59 Å, 4 Pd at 2.59 Å and 6 Zn (2 at 2.94 and 4 at 3.02 Å)", "Zn2": "4 Pd at 2.60 Å, 5 Zn (1 at 2.64 and 4 at 3.02 Å) and 2 Pt at 2.68 Å"}, "lowest_mixture_of_other_formulas": [{"formula": "PdZn", "space_group": "P4/mmm", "share_of_atoms": 0.571, "formation_energy_eV_per_atom": -0.596, "structure_is_from": "the Materials Project"}, {"formula": "PtZn2", "space_group": "Cmcm", "share_of_atoms": 0.429, "formation_energy_eV_per_atom": -0.512, "structure_is_from": "Alexandria"}], "energy_above_that_mixture_meV_per_atom": 55}, "notes_on_the_results": {"notes": ["No lower state came from starting with parallel or opposed spins."]}, "run_times": {"relaxation_and_ground_state": ["The learned potential PET-MAD, first guess at the structure, which DFT may not use (7 atoms): 12 s on 4 vCPUs (AMD EPYC).", "Our DFT code, r²SCAN single point, 10 runs: from 8 s (7 atoms, 288 k-points, light settings) to 27 s (14 atoms, 144 k-points, spin-polarised, light settings) on 4 vCPUs (AMD EPYC), summing to 2.7 min.", "Our DFT code, r²SCAN single point (14 atoms, 144 k-points, spin-polarised, light settings): 14 s on 16 vCPUs (AMD EPYC).", "Our DFT code, r²SCAN relaxation (7 atoms, 360 k-points, 4 steps): 8 s on 16 vCPUs (AMD EPYC).", "Our DFT code, r²SCAN single point with band energies (7 atoms, 420 k-points, bands at 346 k-points): 10 s on 16 vCPUs (AMD EPYC).", "Our DFT code, r²SCAN single point with density of states (7 atoms, 216 k-points, 1,728-point k-mesh for the density of states): 14 s on 4 vCPUs (AMD EPYC).", "Our DFT code, r²SCAN+SOC single point with density of states (7 atoms, 216 k-points, 1,728-point k-mesh for the density of states): 18 s on 16 vCPUs (AMD EPYC).", "Together these used 26 vCPU-minutes."]}}